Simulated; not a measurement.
{"title": "A matched pair for the selective deposition of Cu: Cu(dmap)₂, with no inhibitor, on TiN(100) and on SiO₂", "precursor": "Cu(dmap)₂ [bis(1-dimethylamino-2-propoxo)copper]", "co-reactant": "H₂ [hydrogen]", "series": ["Selective deposition: each precursor, with no inhibitor, on two surfaces. The first is bare TiN(100), and the second is amorphous SiO₂ with 4.1 OH per nm²"], "method": "Plane-wave PAW DFT, on periodic slabs. Learned potentials quenched any glass and proposed the poses and paths, and r²SCAN+rVV10 refined the lowest, so it gives the structures, bond lengths and charges. The other functionals' energies are single points on those structures, with hybrids only where the slab has a gap. A lower pose or path may exist, and only a few sorts of first reaction were searched.", "known_errors": "Such calculations failed our test of whether they predict a measured selectivity. A kinetic rule, which we fixed beforehand, turned their energies into a call of growth on one surface, on the other, or with no selectivity. It was right for 22 of 50 published cases (44%), where always saying “no selectivity” is right for 25. Of the 25 selective cases it got 6 and had 3 backwards, and it called 9 of the other 25 selective. Where all the functionals agreed it was right for 19 of 38. On 24 further cases it got 11, as does that same guess. This tests the slabs, the energies and that rule together, and says nothing of any one energy's accuracy. The simpler comparisons of rates that are given here weren't tested themselves, and neither they nor the methods' agreement should be read as a forecast of whether or where a film grows. Each surface is one small, ideal patch, which is taken to stay as it is. A rate is that of the most reactive site that was found, however scarce, so a face with few such sites can seem as reactive as one with many. Steps, grain boundaries, dirt, later reactions, the precursor's decomposition in the gas and the growth of nuclei are left out, so a ratio of first steps' rates isn't a film's selectivity. This method's transition states missed our check against measurements: r²SCAN+rVV10 put 18 of 19, mostly of small molecules on silicon and metals, lower against the gas than experiments do, and was off by 0.38 eV on average (76% of their mean size, or 3.7 decades in a rate at 250 °C), and rev-vdW-DF2 by 0.30 eV (59%). A second check judged r²SCAN+rVV10's mean errors by pass marks that we fixed beforehand. Its measurements are mostly of small molecules, and its desorptions mostly of weakly bound ones, near 200 K. The 55 free-energy barriers to desorption from metals were 22% off, mostly too high, which passes, but is no better than guessing one value for all (rev-vdW-DF2 was 30% off, mostly too low, and misses). Without Au and Ag r²SCAN+rVV10's error is 32%, which would miss. The 31 on bare oxides and graphite were 18% off, which passes (rev-vdW-DF2 was 29% off, and misses). The 20 prefactors of desorption were 1.5 decades off, mostly too high, which only just passes, but is no better than guessing one value for all. The 16 free-energy barriers to a first reaction on metals were 26% off, mostly too low, which misses (rev-vdW-DF2 was 26% off, mostly too low, and misses). The 14 free-energy barriers to a layer's decomposition on metals were 51% off, mostly too high, which misses, and is no better than guessing one value for all (rev-vdW-DF2 was 50% off, and misses). The worst was four times too high, in a perfect layer that left its fragments no free site, and 3 more layers gave no value. The 10 chances that a precursor reacts at a collision were 4.2 decades off, too high in 8, which misses, and is no better than guessing one value for all (rev-vdW-DF2 was 4.0 decades off, too high in 8, and misses). About half of those references are our estimates from the dose that saturates a face, whereas the calculation is for its best site. The 12 chances that H₂ or CH₄ reacts at a collision with a metal were 1.6 decades off, too high in 12, which passes (rev-vdW-DF2 was 1.0 decades off, too high in 10, and passes). The 43 full layers' densities were 27% off, which misses. On metals the outcome was right for 42 of 43 molecules that react on heating, and 18 of 27 that leave whole, which misses. Another 5 of its slowest cases hadn't ended. No rate was checked for a precursor of Mo, Ru or Hf, on a native oxide, or for any precursor on a layer. The SiO₂ slab isn't in its lowest form. The values here count from the slab as it was prepared, unless they say otherwise.", "definitions": "Energies are electronic ones, in eV, with no zero-point term. A binding energy, a top and a reaction energy count from the surface and the molecule apart, and are negative where they lie lower. A reaction's top is its highest saddle, or what stands in for one, and its products may lie higher still. Its barrier is that top above the whole molecule's bound state, as it's given. No barrier was searched between that state and the gas or a path's start, so the desorption barrier is taken as the binding's size. A reaction's values are those of the site where its path was followed, and its product may lie lower at another. A table of the fastest reaction's rates takes each method's own fastest at each temperature. A star marks what is bound to the surface, and ·H a molecule or ligand that has taken up a hydrogen.", "rates": {"about": "Rates are by transition-state theory, from each named method's energies on r²SCAN+rVV10's structures, with a value for each temperature. The spread is the range of the methods' logarithms. rev-vdW-DF2 and optB88-vdW are close kin, so their agreement shows little. Gases are ideal, with their translation, rigid rotation, symmetry number and spin. Calculated vibrations are r²SCAN+rVV10's harmonic ones, of the whole molecule and of the surface's light atoms that it engages. A small imaginary one counts as real, and any under 50 cm⁻¹ is raised to that. Estimated vibrations come from a rule of ours, which turns a gas's rigid motions into soft vibrations and is fitted to calculated ones, so their prefactors are only typical ones. On 919 calculated states, most of them outside that fit, it misses the free energy's thermal part by 12% on average (about 13-fold in a rate at 280 °C), and by far more with bulky ligands, so it's shifted to match a like calculated state where there is one. Every site is taken to cover 0.2 nm², to match the calculated one, to ignore its neighbours and to trap each molecule that strikes it while it's empty. Desorption follows from that by detailed balance. “At once” marks a constant over kT/h, about 10¹³ s⁻¹, where this theory fails and no spread is given. A reaction's rate is how fast an unreacted site is converted for good, if that were its only reaction. A product can fall back until its by-product leaves, or until a further step uses it up, which is assumed to take a second. Only the time that a site spends unreacted is counted, so a rate can exceed that step's. An H atom that splits off an arriving molecule on a metal is assumed not to return. The rate includes the wait for a molecule, so it can't exceed the collisions, and methods that all reach that limit may still differ on the barrier. Tunnelling, other conformers and a weakly bound molecule's free gliding are left out, so the spread isn't the whole error. These are single steps on an ideal face, and not rates of growth.", "celsius": [150, 250, 350], "pressures_Pa": {"precursor": 10, "co-reactant": 100}}, "surfaces": {"TiN(100)": {"is": "bare TiN(100)", "work_function_eV": {"r²SCAN+rVV10": 2.78}}, "SiO₂": {"is": "amorphous SiO₂ with 4.1 OH per nm²", "note": "This is one patch of 1.5 nm² of one glass, whose sites differ from each other and from other patches'. It has strained small rings, and hollows about 5 Å deep.", "slab's_band_edges_from_the_vacuum_eV": {"r²SCAN+rVV10": {"highest_filled": -8.15, "lowest_empty": -1.93}, "HSE06-D3(BJ)": {"highest_filled": -9.09, "lowest_empty": -1.75}}}}, "precursor_on_the_clean_surfaces": {"TiN(100)": {"cell": "1.78 nm², 160 atoms before the gas, 3×3 k-points and 540 eV", "doubts": ["Some of these results are doubtful; see the notes after them."], "whole_molecule": {"held_by": "2 bonds between its O and the face's Ti, 1 bond between its Cu and the face's N and 1 bond between its N and the face's Ti", "shortest_distances_Å": {"its O to the face's Ti": 1.96, "its Cu to the face's N": 1.9, "its N to the face's Ti": 2.45}, "its_most_stretched_bond": "Cu–N, by 134%", "bader_charge_of_the_bound_molecule_e": -0.7, "binding_energy_eV": {"r²SCAN+rVV10": -4.4, "rev-vdW-DF2": -4.01, "optB88-vdW": -4.36, "spread": "0.39 eV (9%)"}, "vibrations": "calculated", "desorption": {"log10_prefactor_per_second_at_250_C": 20.0, "log10_rate_constant_per_second": {"r²SCAN+rVV10": [-31.4, -21.5, -14.9], "rev-vdW-DF2": [-26.8, -17.8, -11.7], "optB88-vdW": [-31.0, -21.2, -14.6], "spread": [4.6, 3.7, 3.2]}}}, "fastest_reaction_by_r²SCAN+rVV10_at_250_C": {"equation": "Cu(dmap)₂ → Cu(dmap)* + dmap*", "doubts": ["Some of these results are doubtful; see the notes after them."], "sort": "scission of its Cu–dmap bond", "lengths_at_its_top_Å": {"Cu–O, parting": 3.34, "Cu–N, parting": 4.81}, "bader_charge_of_the_gas's_atoms_at_its_end_e": -0.81, "barrier_eV": {"r²SCAN+rVV10": 0.78, "rev-vdW-DF2": 0.66, "optB88-vdW": 0.69, "spread": "0.12 eV (15%)"}, "top_eV": {"r²SCAN+rVV10": -3.61, "rev-vdW-DF2": -3.34, "optB88-vdW": -3.67, "spread": "0.33 eV (9%)"}, "reaction_energy_eV": {"r²SCAN+rVV10": -4.11, "rev-vdW-DF2": -3.8, "optB88-vdW": -4.14, "spread": "0.34 eV (8%)"}, "vibrations": "calculated", "log10_prefactor_per_second_at_250_C": 13.0, "notes_on_the_results": {"doubts": ["By r²SCAN+rVV10 at 250 °C its product mostly falls back, so its rate rests on the assumed further step, and would be higher if that is quicker.", "One of its bonds parts where no saddle was located, so its saddle is that of another stage."]}}, "log10_rate_of_the_fastest_reaction_per_site_per_second": {"r²SCAN+rVV10": [-3.0, -2.4, -2.0], "rev-vdW-DF2": [-2.1, -1.6, -1.3], "optB88-vdW": [-2.2, -1.8, -1.4], "spread": [0.9, 0.8, 0.7]}, "other_reactions": [{"equation": "Cu(dmap)₂ → C₁₀H₂₃CuN₂O₂* + H*, by C–H scission, with the H going to the face's N", "r²SCAN+rVV10": {"top_eV": -3.01, "reaction_energy_eV": -3.1}, "notes_on_the_results": {"doubts": ["At 250 °C its product mostly falls back."]}}], "notes_on_the_results": {"doubts": ["The bound molecule has a bond far longer than in the gas (Cu–N, by 134%), so it's only loosely called whole. Its binding, and the barriers that count from it, are those of a molecule that has already opened or partly come apart."]}}, "SiO₂": {"cell": "1.45 nm², 101 atoms before the gas, 1×1 k-points and 540 eV", "whole_molecule": {"held_by": "2 hydrogen bonds between its O and the face's H", "shortest_distances_Å": {"its O to the face's H": 1.37}, "bader_charge_of_the_bound_molecule_e": 0.2, "binding_energy_eV": {"r²SCAN+rVV10": -2.03, "rev-vdW-DF2": -1.91, "optB88-vdW": -2.25, "HSE06-D3(BJ)": -2.11, "ωB97M-V": -2.01, "spread": "0.34 eV (17%)"}, "vibrations": "calculated", "desorption": {"log10_prefactor_per_second_at_250_C": 20.0, "log10_rate_constant_per_second": {"r²SCAN+rVV10": [-3.9, 0.7, 3.8], "rev-vdW-DF2": [-2.4, 1.9, 4.8], "optB88-vdW": [-6.4, -1.4, 2.0], "HSE06-D3(BJ)": [-4.8, -0.1, 3.2], "ωB97M-V": [-3.6, 1.0, 4.0], "spread": [4.0, 3.3, 2.8]}}}, "fastest_reaction_by_r²SCAN+rVV10_at_250_C": {"equation": "O–H* + Cu(dmap)₂ → O–Cu(dmap)* + Hdmap", "sort": "exchange of its dmap with the face's O–H", "reaction_energy_with_the_by_product_in_the_gas_eV": {"r²SCAN+rVV10": -0.61, "rev-vdW-DF2": -0.71, "optB88-vdW": -0.88, "HSE06-D3(BJ)": -0.87, "ωB97M-V": -0.67, "spread": "0.27 eV (44%)"}, "desorption_barrier_of_the_by_product_eV": {"r²SCAN+rVV10": 1.17, "rev-vdW-DF2": 0.89, "optB88-vdW": 1.08, "HSE06-D3(BJ)": 1.02, "ωB97M-V": 1.24, "spread": "0.35 eV (30%)"}, "vibrations": "calculated", "notes_on_the_results": {"doubts": ["Its energy rises all the way to its products, with no transition state."]}}, "log10_rate_of_the_fastest_reaction_per_site_per_second": {"r²SCAN+rVV10": [2.5, 4.1, 4.1], "rev-vdW-DF2": [4.2, 4.1, 4.1], "optB88-vdW": [3.2, 4.1, 4.1], "HSE06-D3(BJ)": [4.1, 4.1, 4.1], "ωB97M-V": [3.4, 4.1, 4.1], "spread": [1.7, 0.0, 0.0]}}}, "co_reactant_on_the_clean_surface": {"TiN(100)": {"cell": "1.16 nm², 104 atoms before the gas, 3×3 k-points and 510 eV", "whole_molecule": {"held_by": "no bond or hydrogen bond, going by distances", "shortest_distances_Å": {"its H to the face's Ti": 2.24}, "bader_charge_of_the_bound_molecule_e": -0.02, "binding_energy_eV": {"r²SCAN+rVV10": -0.18, "rev-vdW-DF2": -0.12, "optB88-vdW": -0.13, "spread": "0.06 eV (33%)"}, "vibrations": "calculated", "desorption": {"log10_rate_constant_per_second": {"r²SCAN+rVV10": ["at once", "at once", "at once"], "rev-vdW-DF2": ["at once", "at once", "at once"], "optB88-vdW": ["at once", "at once", "at once"]}}}, "fastest_reaction_by_r²SCAN+rVV10_at_250_C": {"equation": "H₂ → H* + H*, on the face's metal atoms", "doubts": ["Some of these results are doubtful; see the notes after them."], "sort": "scission of its H–H bond on the face's metal atoms", "lengths_at_its_top_Å": {"H–H, parting": 1.4}, "bader_charge_of_the_gas's_atoms_at_its_end_e": -1.01, "barrier_eV": {"r²SCAN+rVV10": 1.18, "rev-vdW-DF2": 1.27, "optB88-vdW": 1.26, "spread": "0.09 eV (8%)"}, "top_eV": {"r²SCAN+rVV10": 1.01, "rev-vdW-DF2": 1.16, "optB88-vdW": 1.13, "spread": "0.15 eV (15%)"}, "reaction_energy_eV": {"r²SCAN+rVV10": 0.34, "rev-vdW-DF2": 0.64, "optB88-vdW": 0.52, "spread": "0.30 eV (88%)"}, "vibrations": "calculated", "log10_prefactor_per_second_at_250_C": 12.2, "notes_on_the_results": {"doubts": ["By r²SCAN+rVV10 at 250 °C its H could return within a second, so its rate holds only if that H is carried off."]}}, "log10_rate_of_the_fastest_reaction_per_site_per_second": {"r²SCAN+rVV10": [-7.3, -5.1, -3.6], "rev-vdW-DF2": [-9.1, -6.6, -4.8], "optB88-vdW": [-8.8, -6.3, -4.6], "spread": [1.8, 1.5, 1.2]}, "other_reactions": [{"equation": "H₂ → H* + H*, with one H going to the face's N", "r²SCAN+rVV10": {"top_eV": 0.68, "reaction_energy_eV": 0.59}, "notes_on_the_results": {"doubts": ["At 250 °C its product mostly falls back."]}}]}}, "comparison": {"about": "These are calculated steps on ideal slabs, and no forecast of whether or where a film grows, even where the methods agree. A rule that we built on such steps called 22 of 50 published cases of selective deposition rightly (44%), where always saying “no selectivity” gets 25. What follows comes from the same states as the rates above. The precursor's uptake is how often an empty site gains it for at least a second. Where the bound molecule stays that long, every collision is assumed to count, less any that a calculated saddle before that state turns back. Otherwise it's the collisions times the chance of its likeliest reaction that leaves its central atom there. It has a range where a product can fall back or carry that atom off, or where the whole molecule, if it ignored its neighbours, would fill most sites but leaves within a second, as the further step that uses that state up takes a second or no time. Where r²SCAN+rVV10 has a by-product leave within that second, its calculated exit is the further step, and gives no range.", "log10_of_the_precursor's_uptake_on_TiN(100)_over_that_on_SiO₂": {"r²SCAN+rVV10": [0.0, 0.0, 0.0], "rev-vdW-DF2": [0.0, 0.0, 0.0], "optB88-vdW": [0.0, 0.0, 0.0], "spread": [0.0, 0.0, 0.0]}, "at_250_C": "By r²SCAN+rVV10, on TiN(100) the precursor binds by 4.4 eV and stays, and is assumed to be taken up at every collision, which is an upper limit, as any barrier on its way in is left out. On TiN(100) its bound state already has a bond far longer than in the gas, and so is partly reacted. On SiO₂ the precursor is taken up by reacting (O–H* + Cu(dmap)₂ → O–Cu(dmap)* + Hdmap), at about 10^4 s⁻¹. Its calculated uptake is within tenfold on the two by all 3 methods. It's over 1 s⁻¹ on both by all 3 methods."}, "run_times": {"about": "Measured hours of all the calculations that this pair draws on, most of which other records share. A card is a GPU.", "programs": ["dft", "dft", "PET-MAD-S 1.6.0", "dft-python", "simple-dftd3 1.7"], "r²SCAN+rVV10": {"core_hours": 1885.67}, "rev-vdW-DF2": {"core_hours": 46.65}, "optB88-vdW": {"core_hours": 66.67}, "HSE06-D3(BJ)": {"core_hours": 8.92}, "ωB97M-V": {"core_hours": 27.33, "card_hours": 0.01}, "searches, and other runs": {"core_hours": 485.79, "card_hours": 0.05}}}